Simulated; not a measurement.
{"formula": "NbVW6", "space_group": "P4/mmm", "property": "Bader charges", "method": {"name": "r²SCAN, with Bader's analysis of the density", "program": "our DFT code", "known_error": "In our tests on over 100 crystals, our DFT code's and VASP's mean charges of an element differed by 0.01 e in the median, and by about 0.3 e at most, in perchlorates, where our DFT code's match a calculation with all the electrons."}, "notes": ["Sites are numbered by element in the order of the structure's list, and are given only where an element's atoms differ by 0.05 e or more.", "A Bader charge is not an oxidation state: in a salt it's usually smaller, and in an alloy it also counts how the atoms share the space.", "Our own script averages the atoms' charges, and gives any maximum of the density on a bond between two like atoms of a non-metal or metalloid to those atoms.", "Electrons between the atoms, as in an electride, count as an atom's unless the density has a maximum there.", "The values leave out spin–orbit coupling."], "values": {"mean_charges_e": {"Nb": 0.81, "V": 0.87, "W": -0.28}, "charges_of_unlike_sites_e": {"W1": -0.21, "W2": -0.22, "W3": -0.31}, "mean_basin_volumes_Å3": {"Nb": 13.2, "V": 10.2, "W": 17.1}}, "structure": {"cell": {"a": 4.467, "c": 6.327}, "sites": [["Nb", "1a", 0, 0, 0], ["V", "1d", 0.5, 0.5, 0.5], ["W", "1b", 0, 0, 0.5], ["W", "1c", 0.5, 0.5, 0], ["W", "4i", 0, 0.5, 0.2545]], "relaxed_in": "r²SCAN", "starting_structure": "a calculated one from the Open Quantum Materials Database"}, "ground_state": {"method": "r²SCAN", "program": "our DFT code", "energy_above_hull_meV_per_atom": 12, "magnetic_order": "none"}, "run_times": {"this_property": ["Our DFT code, r²SCAN single point with Bader charges (8 atoms, 720 k-points): 53 s on 4 vCPUs (AMD EPYC)."]}}